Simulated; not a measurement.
{"formula": "ZnCo3O7", "space_group": "R-3", "property": "Bader charges", "method": {"name": "r²SCAN+U (U = 2.3 eV on Co), with Bader's analysis of the density", "program": "our DFT code", "known_error": "In our tests on over 100 crystals, our DFT code's and VASP's mean charges of an element differed by 0.01 e in the median, and by about 0.3 e at most, in perchlorates, where our DFT code's match a calculation with all the electrons."}, "notes": ["Sites are numbered by element in the order of the structure's list, and are given only where an element's atoms differ by 0.05 e or more.", "A Bader charge is not an oxidation state: in a salt it's usually smaller, and in an alloy it also counts how the atoms share the space.", "Our own script averages the atoms' charges, and gives any maximum of the density on a bond between two like atoms of a non-metal or metalloid to those atoms.", "The remaining notes are on the crystal's structure and ground state.", "In our tests on oxides, the gap in r²SCAN with a U missed measured ones by 0.5 eV on average, and was about as often too wide as too narrow.", "r²SCAN+U can choose the wrong magnetic order, or give one to a crystal that really has none."], "caution": "The crystal's structure or ground state is in some doubt; see the notes after the results.", "values": {"mean_charges_e": {"Zn": 1.41, "Co": 1.68, "O": -0.92}, "charges_of_unlike_sites_e": {"O1": -1.01, "O2": -0.86, "O3": -0.95}, "mean_basin_volumes_Å3": {"Zn": 10.5, "Co": 6.7, "O": 11.6}}, "structure": {"cell": {"a": 7.416, "c": 14.065}, "sites": [["Zn", "6c", 0, 0, 0.1285], ["Co", "18f", 0.0469, 0.242, 0.664], ["O", "6c", 0, 0, 0.2673], ["O", "18f", 0.0493, 0.2398, 0.4009], ["O", "18f", 0.0554, 0.2615, 0.9288]], "relaxed_in": "r²SCAN+U (U = 2.3 eV on Co)", "starting_structure": "a guess, made by putting other elements into another crystal's structure, and relaxing or resizing it with learned potentials"}, "ground_state": {"method": "r²SCAN+U", "program": "our DFT code", "energy_above_hull_meV_per_atom": 168, "magnetic_order": "antiferromagnetic"}, "notes_on_the_results": {"notes": ["The remaining notes are on the crystal's structure and ground state.", "In its magnetic order, a distortion strains the crystal by up to 0.3% and shifts atoms by up to 0.02 Å, which is averaged out in the structure that is given."]}, "run_times": {"this_property": ["Our DFT code, r²SCAN+U single point with Bader charges (22 atoms, 175 k-points, spin-polarised): 2.7 min on 16 vCPUs (AMD EPYC)."]}}